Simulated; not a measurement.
{"formula": "CeNdN2", "space_group": "R-3m", "property": "magnetic ground state among collinear orders", "method": {"name": "r²SCAN", "program": "our DFT code", "known_error": "On compounds of Ce, Yb and the actinides in our tests, it told rightly whether a magnet has a net moment or is an antiferromagnet in 29 of 41, and gave moments to 30 of 43 that have no magnetic order. Its competing phases and elements may have used any of our builds. Put on one zero, their energies agreed within 0.13 meV per atom in nine of ten, but about one magnetic run in fifty ended in another state."}, "notes": ["The moments are spins alone, and a site's is that within a sphere whose radius is about 0.4 of its atom's shortest bond.", "Nd is calculated as trivalent, with its 4f electrons held in the core, so their moment and levels are left out. Its PAW file is pslibrary's, regenerated with an added f projector that was set by agreement with VASP.", "r²SCAN leaves the 4f electron of trivalent Ce at the Fermi level, which can make an insulator a metal. A partly filled 4f shell has several states in r²SCAN, and a calculation can end in one that is up to 0.1 eV per atom above the lowest.", "r²SCAN can give a metal moments that are too large, or that the real one lacks, and can choose the wrong order.", "The moment on Ce is the spin alone, without the orbital moment, which opposes the spin and is usually larger."], "caution": "Some of these results are doubtful; see the notes after them.", "structure": {"cell": {"a": 3.609, "c": 17.702}, "sites": [["Ce", "3a", 0, 0, 0], ["Nd", "3b", 0, 0, 0.5], ["N", "6c", 0, 0, 0.2539]], "relaxed_in": "r²SCAN", "starting_structure": "a calculated one from the Materials Project"}, "values": {"magnetic_order_without_the_4f_moments_of_Nd": "antiferromagnetic", "kind_of_order_is_decided_in_this_method": false, "net_moment_without_the_4f_moments_of_Nd_μB_per_formula_unit": 0.0, "site_moments_without_the_4f_moments_of_Nd_μB": {"Ce": [0.46, -0.46]}, "list_of_orders": [{"order": "parallel spins", "energy_meV_per_magnetic_atom": 0}, {"order": "the ground state's order (spins opposed in none of the Ce–Ce pairs at 3.61 Å and half at 6.25 Å)", "energy_meV_per_magnetic_atom": 0.5}, {"order": "spins opposed in 1/3 of the Ce–Ce pairs at 3.61 Å and 5/12 at 6.25 Å", "energy_meV_per_magnetic_atom": 6.7}, {"order": "spins opposed in 2/3 of the Ce–Ce pairs at 3.61 Å and 7/12 at 6.25 Å", "energy_meV_per_magnetic_atom": 15.2}]}, "ground_state": {"method": "r²SCAN", "program": "our DFT code", "energy_above_hull_meV_per_atom": 0}, "notes_on_the_results": {"notes": ["By their coarse meshes of k-points, the list's energies can be several meV off.", "The magnetic order is undecided, since the lowest states are too close to rank with confidence. One of them has a net moment of 0.6 μB per formula unit, and the values are for another. Spins are parallel out to 3.61 Å, and opposed in half of the Ce–Ce pairs at 6.25 Å and in half at 7.22 Å. The spins form alternating (001) layers, 5.9 Å apart.", "This is the lowest state found from 13 collinear starts. The list's distances and energies, per Ce, are from rougher runs with fewer k-points, on the structure relaxed from parallel spins. With the full k-points, and relaxed only where that promised a gain, this state lies 3.1 meV per Ce below parallel spins. Relaxing this order promised next to no gain, so its structure is the one to which the parallel start relaxed. The list leaves out further states, from +17.2 up."]}}